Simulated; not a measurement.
{"formula": "CsTlInCl3", "space_group": "C2/m", "property": "band gap", "method": {"name": "HSE06, without phonons or spin–orbit coupling, but for the values that name the coupling", "program": "dft", "known_error": "In our tests on 150 semiconductors to which it gave 1 to 4 eV, HSE06 missed the measured gap by 0.3 eV on average, and was up to about 1 eV too narrow in ionic ones."}, "notes": ["HSE06's band edges were sought on its k-mesh, at points where the ground state's bands lie at or near their edges, and where its own levels pointed to a narrower gap. So a place that symmetry doesn't fix is usually taken from those bands, and is only rough.", "The change that spin–orbit coupling makes to the gap is from HSE06 made self-consistent with it.", "In our tests on five halides of Tl or Pb, HSE06's gap with the coupling was 0.4 to 1.0 eV narrower than the measured one.", "Coordinates of k are in the reciprocal axes of the conventional cell."], "values": {"band_gap_eV": 2.12, "gap_type": "indirect", "valence_top_at": "near k = (1, 0.22, 0)", "conduction_bottom_at": "near k = (0, 0.44, 0)", "least_direct_gap_eV": 2.38, "least_direct_gap_at": "near k = (0, 0.49, 0)", "band_gap_with_spin_orbit_eV": 2.04, "least_direct_gap_with_spin_orbit_eV": 2.31}, "structure": {"cell": {"a": 19.189, "b": 4.322, "c": 10.32, "beta": 110.13}, "sites": [["Cs", "4i", 0.1597, 0, 0.0726], ["Tl", "4i", 0.1509, 0, 0.537], ["In", "4i", 0.4939, 0, 0.6617], ["Cl", "4i", 0.0088, 0, 0.1742], ["Cl", "4i", 0.3121, 0, 0.6543], ["Cl", "4i", 0.3522, 0, 0.2105]], "relaxed_in": "r²SCAN+rVV10", "starting_structure": "a calculated one from the Alexandria database"}, "ground_state": {"method": "r²SCAN+rVV10", "program": "dft", "energy_above_hull_meV_per_atom": 82, "band_gap_eV": 1.76, "band_gap_with_spin_orbit_eV": 1.68, "magnetic_order": "none"}, "run_times": {"this_property": ["HSE06 single point with band energies, 2 runs (12 atoms): 20 s (36 k-points, bands at 7 k-points) and 26 s (15 k-points, bands at 3 k-points) on 16 vCPUs.", "HSE06+SOC single point with band energies (12 atoms, 15 k-points, bands at 3 k-points): 1.9 min on 16 vCPUs (Intel Xeon).", "Together these used 43 vCPU-minutes."]}}